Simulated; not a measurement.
{"formula": "Co2Ru2Ir5", "space_group": "P-1", "property": "altermagnetism and spin splitting", "method": {"name": "r²SCAN", "program": "dft", "known_error": "Its classing of a given order agreed with a second analysis for all 137 antiferromagnets in our tests, so it is as sure as the calculated order and structure."}, "notes": ["The values leave out spin–orbit coupling.", "The remaining notes are on the crystal's structure and ground state.", "r²SCAN puts the magnetic metals Cr, Fe and Co too low in energy beside many of their compounds, so one that has been made can seem unstable, most of all where that element is among its competing phases.", "r²SCAN can give a metal moments that are too large, or that the real one lacks, and can choose the wrong order."], "structure": {"cell": {"a": 4.608, "b": 4.607, "c": 7.055, "alpha": 71.17, "beta": 71.26, "gamma": 60.05}, "sites": [["Co", "2i", 0.2182, 0.5561, 0.3341], ["Ru", "2i", 0.3349, 0.3345, 0.0018], ["Ir", "1a", 0, 0, 0], ["Ir", "2i", 0.1094, 0.7739, 0.6684], ["Ir", "2i", 0.4433, 0.1121, 0.6672]], "relaxed_in": "r²SCAN", "starting_structure": "a calculated one from the Alexandria database"}, "values": {"is_altermagnet": false, "largest_spin_moment_within_a_sphere_μB": 1.77}, "ground_state": {"method": "r²SCAN", "program": "dft", "energy_above_hull_meV_per_atom": 79, "magnetic_order": "antiferromagnetic"}, "notes_on_the_results": {"notes": ["In the calculated order, spins are parallel out to 4.61 Å, and opposed in all of the Co–Co pairs at 4.65 Å and in all at 5.33 Å. The real crystal's pattern can be another.", "It isn't an altermagnet, since a translation takes one spin's atoms to the other's, which makes the two spins' bands the same at every k-point. None of the orders that were searched is one."]}}